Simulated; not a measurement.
{"formula": "Rb5AgBi2", "space_group": "R-3m", "property": "orbital make-up of the electronic states", "method": {"name": "r²SCAN+rVV10, with Löwdin's projections of the states", "program": "our DFT code", "known_error": "In our tests on 61 crystals, our DFT code and VASP agreed within 0.05 eV on a centre and 1 point on a share nine times in ten, but another choice of orbitals often changes a share by 10 to 60% of itself, and typically moves a centre by 0.1 eV, or by 0.3 for an early metal's d and 0.7 for a metal's p."}, "notes": ["Our DFT code projects the states on free atoms' orbitals, made orthogonal by Löwdin's method, and our own script averages over energy, so counts and shares are approximate.", "A shell's centre is the mean energy of the middle 80% of its filled states, over all its element's atoms, and its marks are the means around their 10% and 90% points. Its count includes its share of the bonds, so a formally empty shell has one too.", "Energies are from the valence-band top, and states are counted down to −12 eV, or −17 for Rb 4p, Bi 6s and Bi 6p. A shell may have gaps between its marks, so its centre is a mean and needn't be a level. Weight in a distant band can pull a mark far out, and the centre too.", "The shares of the highest filled and the lowest empty state are means over any states that are degenerate with them. Those within 0.3 eV can differ, since a flatter band nearby can outweigh that state.", "These states are calculated without spin–orbit coupling, which would split Bi 6p and Rb 4p, and could mix or swap the make-up of the band edges.", "The remaining notes are on the crystal's structure and ground state.", "The ground state's two gaps alone don't show whether spin–orbit coupling has inverted the bands.", "With spin–orbit coupling a gap in r²SCAN+rVV10 is usually too narrow, unless the bands are inverted, so it needn't be nearer the real one than the gap without."], "caution": "Some of these results are doubtful; see the notes after them.", "structure": {"cell": {"a": 6.251, "c": 29.997}, "sites": [["Rb", "3a", 0, 0, 0], ["Rb", "6c", 0, 0, 0.1347], ["Rb", "6c", 0, 0, 0.2831], ["Ag", "3b", 0, 0, 0.5], ["Bi", "6c", 0, 0, 0.4086]], "relaxed_in": "r²SCAN+rVV10", "starting_structure": "a calculated one from the Alexandria database"}, "values": {"filled_shells": {"Rb 4p": {"electrons_per_atom": 6.0, "centre_eV": -12.36, "lower_mark_eV": -12.9, "upper_mark_eV": -12.0}, "Ag 4d": {"electrons_per_atom": 9.9, "centre_eV": -4.02, "lower_mark_eV": -4.2, "upper_mark_eV": -3.9}, "Bi 6s": {"electrons_per_atom": 1.8, "centre_eV": -9.43, "lower_mark_eV": -9.6, "upper_mark_eV": -8.7}, "Bi 6p": {"electrons_per_atom": 4.6, "centre_eV": -0.66, "lower_mark_eV": -2.2, "upper_mark_eV": -0.1}}, "shares_within_0.3_eV_of_the_valence_band_top_percent": {"Bi 6p": 87, "Ag 4d": 3, "the rest": 10}, "shares_within_0.3_eV_of_the_conduction_band_bottom_percent": {"Bi 6s": 19, "Bi 6p": 14, "Ag 4d": 3, "the rest": 64}, "shares_of_the_highest_filled_state_percent": {"Bi 6p": 92, "Ag 4d": 3, "the rest": 5}, "shares_of_the_lowest_empty_state_percent": {"Bi 6s": 21, "Bi 6p": 5, "Ag 4d": 3, "the rest": 70}}, "ground_state": {"method": "r²SCAN+rVV10", "program": "our DFT code", "energy_above_hull_meV_per_atom": 0, "magnetic_order": "none"}, "notes_on_the_results": {"notes": ["The highest energy at which Rb 4p holds most of the states is −11.94 eV, and the next band begins 2.25 eV above that.", "The rest of the states lies in shells that aren't named, such as most elements' outer s, or in no orbital, as between the atoms. At the conduction-band bottom it is so large that the named shells are a poor description. Most metals' empty p shells aren't projected on, so their neighbours' counts and shares take in part of that weight.", "The remaining notes are on the crystal's structure and ground state.", "At its size, the gap in r²SCAN+rVV10 is typically 20 to 40% too narrow, by our tests, and can be under half the real one."]}, "run_times": {"this_property": ["Our DFT code, r²SCAN+rVV10 single point with density of states (8 atoms, 6×6×6 k-mesh, 11×11×11 k-mesh for the density of states): 13 s on 16 vCPUs (AMD EPYC)."]}}